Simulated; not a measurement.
{"formula": "Au4SnSb3", "space_group": "Imm2", "property": "orbital make-up of the electronic states", "method": {"name": "r²SCAN, with Löwdin's projections of the states", "program": "our DFT code", "known_error": "In our tests on 61 crystals, our DFT code and VASP agreed within 0.05 eV on a centre and 1 point on a share nine times in ten, but another choice of orbitals often changes a share by 10 to 60% of itself, and typically moves a centre by 0.1 eV, or by 0.3 for an early metal's d and 0.7 for a metal's p."}, "notes": ["Our DFT code projects the states on free atoms' orbitals, made orthogonal by Löwdin's method, and our own script averages over energy, so counts and shares are approximate.", "A shell's centre is the mean energy of the middle 80% of its filled states, over all its element's atoms, and its marks are the means around their 10% and 90% points. Its count includes its share of the bonds, so a formally empty shell has one too.", "Energies are from the Fermi level, and states are counted down to −12 eV, or −17 for Sn 5s, Sn 5p, Sb 5s and Sb 5p. A shell may have gaps between its marks, so its centre is a mean and needn't be a level. Weight in a distant band can pull a mark far out, and the centre too.", "Densities of states are of both spins, and are converged to about 5%, except beside narrow peaks and in dips. Those at the Fermi level are averaged over about 0.1 eV, so beside a steep edge they take in its tail.", "The rest of the states lies in shells that aren't named, such as most elements' outer s, or in no orbital, as between the atoms. Most metals' empty p shells aren't projected on, so their neighbours' counts and shares take in part of that weight.", "These states are calculated without spin–orbit coupling, which would split Au 5d, Sb 5p and Sn 5p."], "caution": "The crystal's structure or ground state is in some doubt; see the notes after the results.", "structure": {"cell": {"a": 4.416, "b": 11.179, "c": 7.651}, "sites": [["Au", "4d", 0, 0.1252, 0], ["Au", "4d", 0, 0.3758, 0.0058], ["Sn", "2a", 0, 0, 0.6691], ["Sb", "2b", 0, 0.5, 0.6676], ["Sb", "4d", 0, 0.2532, 0.3374]], "relaxed_in": "r²SCAN", "starting_structure": "a calculated one, made by putting other elements into a structure from the Materials Project or the Crystallography Open Database and relaxing it with the learned potential PET-OMat"}, "values": {"filled_shells": {"Au 5d": {"electrons_per_atom": 9.6, "centre_eV": -5.14, "lower_mark_eV": -6.6, "upper_mark_eV": -3.5}, "Sn 5s": {"electrons_per_atom": 1.8, "centre_eV": -7.06, "lower_mark_eV": -9.3, "upper_mark_eV": -1.5}, "Sn 5p": {"electrons_per_atom": 2.5, "centre_eV": -3.65, "lower_mark_eV": -7.3, "upper_mark_eV": -0.7}, "Sb 5s": {"electrons_per_atom": 1.9, "centre_eV": -9.35, "lower_mark_eV": -11.3, "upper_mark_eV": -2.9}, "Sb 5p": {"electrons_per_atom": 3.4, "centre_eV": -3.51, "lower_mark_eV": -6.7, "upper_mark_eV": -0.6}}, "states_at_the_fermi_level_per_eV_per_atom": 0.37, "mean_states_per_eV_per_atom_in_ranges_from_the_fermi_level": {"−1.5 to 0 eV": 0.39, "−0.3 to 0 eV": 0.36, "0 to 0.3 eV": 0.39, "0 to 1.5 eV": 0.41}, "shares_at_the_fermi_level_percent": {"Sb 5p": 53, "Sn 5p": 14, "Au 5d": 14, "Sb 5s": 4, "Sn 5s": 3, "the rest": 12}, "states_at_the_fermi_level_per_eV_per_atom_of_its_element": {"Au 5d": 0.1, "Sn 5s": 0.087, "Sn 5p": 0.41, "Sb 5s": 0.04, "Sb 5p": 0.52}}, "ground_state": {"method": "r²SCAN", "program": "our DFT code", "energy_above_hull_meV_per_atom": 39, "magnetic_order": "none"}, "notes_on_the_results": {"notes": ["Within 1.5 eV of the Fermi level the density of states, per eV and atom and averaged over about 0.1 eV, is highest (0.54) at the lower end of that range. Within 1.5 eV of the Fermi level it is lowest (0.34) at −1.15 eV.", "The remaining notes are on the crystal's structure and ground state.", "Another structure of this formula, one from Alexandria in space group Pm-3m, lies 14 meV per atom below the crystal."]}, "run_times": {"this_property": ["Our DFT code, r²SCAN single point with density of states (8 atoms, 9×9×9 k-mesh, 17×17×17 k-mesh for the density of states): 64 s on 16 vCPUs (AMD EPYC)."]}}